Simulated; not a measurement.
{"formula": "Hf4Co", "space_group": "I4/m", "property": "electric field gradients and quadrupole couplings", "method": {"name": "r²SCAN", "program": "dft", "known_error": "In our tests on 74 crystals, none a known magnet or with a U, 83 quadrupole couplings lay typically 10% from the measured ones, but small ones can be far off, and in four salts with nearly degenerate d orbitals Fe's Mössbauer splittings were mostly 1.6 to 3 times too large."}, "notes": ["The gradients are for atoms at rest. Vzz is the tensor's principal value of largest size. A coupling is the size of eQVzz/h, for the isotope's tabulated quadrupole moment Q (Stone, IAEA, INDC(NDS)-0833, 2021).", "Spin–orbit coupling is left out, which can move the gradients at and beside Hf. In our tests it moved some heavy elements' by next to nothing, and Bi's in Bi₂Se₃ by over half.", "The remaining notes are on the crystal's structure and ground state.", "r²SCAN puts the magnetic metals Cr, Fe and Co too low in energy beside many of their compounds, so one that has been made can seem unstable, most of all where that element is among its competing phases.", "r²SCAN can give a metal moments that are too large, or that the real one lacks, and can choose the wrong order."], "caution": "Some of these results are doubtful; see the notes after them.", "structure": {"cell": {"a": 7.852, "c": 3.208}, "sites": [["Hf", "8h", 0.2273, 0.4179, 0], ["Co", "2a", 0, 0, 0]], "relaxed_in": "r²SCAN", "starting_structure": "a calculated one from the Alexandria database"}, "values": {"sites": {"Hf": {"Vzz_1e21_V_per_m2": 9.37, "asymmetry": 0.72, "isotope": "177Hf", "quadrupole_coupling_size_MHz": 764, "highest_NQR_line_MHz": 155}, "Co": {"Vzz_1e21_V_per_m2": -1.46, "asymmetry": 0.76, "Vzz_axis": "at right angles to c", "isotope": "59Co", "quadrupole_coupling_size_MHz": 14.9, "highest_NQR_line_MHz": 2.99}}}, "ground_state": {"method": "r²SCAN", "program": "dft", "energy_above_hull_meV_per_atom": 71, "magnetic_order": "ferromagnetic"}, "notes_on_the_results": {"notes": ["By Löwdin's projections, Co's d orbitals hold 7.78 electrons, and dxy + dx²−y² − (dxz + dyz)/2 − dz² is −0.01, with z along the axis of Vzz. These counts move charge from anions to cations, so they compare only between sites with like neighbours, and to about 0.03 electron. A positive imbalance makes Vzz more positive, but uneven p orbitals, which aren't counted, often outweigh it.", "At Hf, a coarser mesh of k-points may change the gradient by up to a quarter, or by 0.04 × 10²¹ V/m² where it is small.", "The gradients are those of the magnetic state, whose order, uneven filling of the orbitals or slight distortion can give a site a gradient or an asymmetry that the structure's symmetry forbids. Where it makes a site's atoms differ, the largest is given. Vzz runs from −3.80 to +9.37 at Hf. An NQR line leaves out the hyperfine field of that order, which would split it.", "The remaining notes are on the crystal's structure and ground state.", "A distortion to a lower symmetry strains the crystal by up to 2.5% and shifts atoms by up to 0.10 Å, which is averaged out in the structure that is given."]}, "run_times": {"this_property": ["r²SCAN single point with electric field gradients, 2 runs (10 atoms, spin-polarised): 2.8 min (960 k-points) and 6.6 min (2,160 k-points) on 16 vCPUs (AMD EPYC).", "r²SCAN single point (10 atoms, 648 k-points, spin-polarised): 2.3 min on 16 vCPUs (AMD EPYC).", "Together these used 3.1 vCPU-hours."]}}